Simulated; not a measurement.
{"formula": "AuAl1.476In0.524", "space_group": "Fm-3m", "property": "random alloy", "of": {"alloy": "Au(Al1-xInx)2", "x": 0.262}, "method": {"name": "r²SCAN on a special quasirandom cell of 63 atoms, at 0 K and without the entropy of mixing", "program": "The DFT code, and icet 4.0 for the arrangement", "known_error": "We have no test on such alloys, and in our tests on eight alloys of two metals, the mixing energy missed the measured or fitted one by 17 meV per atom on average, and by 48 in Cu–Au."}, "notes": ["Neither end member was found to have moments, and the cell was calculated without spin.", "The distances are means over each shared site's 4 nearest atoms.", "The formation energy is relative to fcc Au, tetragonal In and fcc Al.", "Our list of phases has no other structure of this formula, so none was compared."], "structure": {"cell": {"a": 6.159}, "sites": [["Au", "4a", 0, 0, 0], [{"Al": 0.738, "In": 0.262}, "8c", 0.25, 0.25, 0.25]], "relaxed_in": "r²SCAN", "starting_structure": "one between the relaxed AuAl2 and AuIn2, both begun in the structure of AuAl2, which is a measured one from the Crystallography Open Database"}, "values": {"mixing_energy_meV_per_atom": 44.3, "interaction_parameter_eV_per_shared_site": 0.343, "formation_energy_eV_per_atom": -0.394, "density_g_per_cm3": 8.44, "volume_Å3_per_atom": 19.47, "volume_above_vegards_law_percent": 0.1, "mean_nearest_neighbour_distances_Å": {"Au–Al": 2.64, "Au–In": 2.76}}, "ground_state": {"method": "r²SCAN", "program": "dft", "energy_above_hull_meV_per_atom": 44}, "notes_on_the_results": {"notes": ["The mixing energy takes the end members on the cell's own k-points, and would be 44.3 meV per atom with them on their usual meshes. In our tests on small cells of metals, the k-points left errors of up to 4 meV per atom in the mixing energy.", "The structure is the supercell's average, in AuAl2's symmetry, and the atoms lie up to 0.23 Å from its sites. A learned potential took the relaxation's first steps, and DFT finished it."]}, "run_times": {"this_property": ["r²SCAN single point, 9 runs (3 atoms): from 2 s (8×8×8 k-mesh, light settings) to 27 s (1,680 k-points) on 4 vCPUs, summing to 62 s.", "r²SCAN single point, 2 runs: 12 s (3 atoms, 1,680 k-points) and 5.3 min (63 atoms, 80 k-points) on 16 vCPUs (AMD EPYC).", "r²SCAN relaxation, 4 runs (3 atoms, 4 steps): from 5 s (9×9×9 k-mesh) to 29 s (14×14×14 k-mesh) on 4 vCPUs, summing to 57 s.", "r²SCAN relaxation (63 atoms, 48 k-points, 4 steps): 13 min on 16 vCPUs (AMD EPYC).", "r²SCAN single point with band energies, 2 runs (3 atoms, 9×9×9 k-mesh): 2 s (bands at 145 k-points) and 8 s (bands at 108 k-points) on 4 vCPUs.", "r²SCAN single point with density of states (3 atoms, 14×14×14 k-mesh): 4 s on 4 vCPUs (AMD EPYC).", "r²SCAN+SOC single point with density of states (3 atoms, 14×14×14 k-mesh): 6 s on 16 vCPUs (AMD EPYC).", "The learned potential PET-MAD, first guess at the structure, which DFT may not use (3 atoms): 12 s on 4 vCPUs (AMD EPYC).", "The learned potential PET-MAD, relaxations of the shaken end members, with the choice of their supercell (63 atoms): 42 s on 4 vCPUs (AMD EPYC).", "icet and the learned potential PET-MAD, search for a special quasirandom structure, and its relaxation to start DFT from (63 atoms): 32 s on 4 vCPUs (AMD EPYC).", "Together these used 5.2 vCPU-hours.", "Of these, the runs added for a random alloy's supercell (methods run: r²SCAN, a learned potential) used 5.2 vCPU-hours.", "A calculation may also rest on runs that weren't added for it.", "Its runs, timed or not, include those on its pure end members."]}}